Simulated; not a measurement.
{"formula": "BN", "space_group": "P6_3/mmc", "property": "point defect", "of": {"defect": "Ni on B's site"}, "method": {"name": "HSE06 supercell at one k-point, with the atoms relaxed from where r²SCAN+rVV10 left them after a search in PBEsol, and corrected for its size, with r²SCAN+rVV10's changes of energy in a larger supercell of 200 atoms", "program": "VASP 6.6.1, with our DFT code for the band gap and the permittivities, and pydefect 0.10.1 for the correction", "known_error": "Twelve levels of V to Ni in five semiconductors, none an oxide or halide, lay 0.2 eV too near the valence band on average and up to 0.75; those tests had no larger supercell and no relaxation in the hybrid. This method failed a later check on 3d metals on a host atom's site, though it would have passed without the cases in Ge. It missed 10 of 29 measured levels, and we allowed at most a fifth. With each missed one put at a band edge, it was off by 22% of the gap on average, and a guess of mid-gap by 22%. That leaves out 16 more, which it hadn't settled or hadn't been run for. Of the 14 in hosts other than Ge it missed 1, and was off by 9%, against that guess's 22%."}, "notes": ["Charges from +3 to −3 were calculated, in a supercell of 96 atoms whose images lie 9.9 Å apart. There, at one mean-value k-point, away from Γ, VASP relaxed 32 defect structures with PBEsol, and then, with r²SCAN+rVV10, the best at each charge that the defect held. A relaxation stops, often at its first step in the second functional, once it is predicted to gain under 4 meV more in the first or 8 meV in the second, and that gain is counted. One that runs out of steps may have up to 50 meV left. The size correction (after Kumagai and Oba) uses a static permittivity of 3.2 to 6.3 by axis.", "Only the nearest neighbours are listed, so longer bonds may be left out.", "The remaining notes are on the crystal's structure and ground state.", "The gap in r²SCAN+rVV10 is typically 20 to 30% too narrow, by our tests."], "caution": "Some of these results are doubtful; see the notes after them.", "values": {"host_band_gap_eV": 5.52, "stable_charges": [1, 0, -1, -2], "transition_levels": [{"charges": "+1/0", "above_valence_band_eV": 0.61, "below_conduction_band_eV": 4.91}, {"charges": "0/-1", "above_valence_band_eV": 2.45, "below_conduction_band_eV": 3.06}, {"charges": "-1/-2", "above_valence_band_eV": 5.43, "below_conduction_band_eV": 0.09}], "capture_of_a_carrier": {"charge_before": 0, "captures": "electron", "zero_phonon_line_eV": 3.06, "relaxation_energy_eV": 0.41, "mean_phonon_energy_meV": 127, "huang_rhys_factor": null, "classical_barrier_to_nonradiative_capture_eV": 4.31, "emission_peak_if_radiative_eV": 2.66, "emission_width_at_300_K_eV": 0.54}}, "structure": {"cell": {"a": 2.501, "c": 6.526}, "sites": [["B", "2c", "1/3", "2/3", 0.25], ["N", "2d", "1/3", "2/3", 0.75]], "relaxed_in": "r²SCAN+rVV10", "starting_structure": "a measured one from the Crystallography Open Database"}, "ground_state": {"method": "r²SCAN+rVV10", "program": "our DFT code", "energy_above_hull_meV_per_atom": 0, "magnetic_order": "none"}, "notes_on_the_results": {"notes": ["VASP then relaxed the perfect cell and six of the defect's structures in HSE06, on the same lattice but without dispersion forces. The perfect cell's atoms hardly moved. The valence-band top is the perfect cell's highest level, moved by r²SCAN's step from its k-point to the true top, and the gap of 5.5 eV is HSE06's by our DFT code.", "With r²SCAN+rVV10, VASP also relaxed the states that are stable or nearly so in a larger supercell, of 200 atoms whose images lie 12.5 Å apart, and corrected them likewise. That changed their energies by −0.01 eV at +1, +0.02 eV at 0, +0.06 eV at −1 and +0.01 eV at −2. HSE06 wasn't run in that cell, and its energies at those charges are given the same changes.", "As the Fermi level rises through the gap, the defect's charge goes from +1 to 0, then −1, then −2. (+1/0) lies 0.61 eV above the valence-band top and 4.91 eV below the conduction-band bottom. (0/−1) lies 2.45 eV above the valence-band top and 3.06 eV below the conduction-band bottom. (−1/−2) lies 5.43 eV above the valence-band top and 0.09 eV below the conduction-band bottom.", "Counting from the valence-band top, the study from r²SCAN+rVV10's energies, in the same gap, has (+1/0) at 1.03 eV; (0/−1) at 2.71 eV; (−1/−2) at 5.22 eV.", "At a charge of −1, with two unpaired electrons and 82% of the atoms' spin on one Ni, it has 3 N at 1.84 Å, where B had 3 N at 1.44 Å, and lies 1.1 Å off the site. At a charge of −2, with one unpaired electron and 81% of the atoms' spin on one Ni, it has 4 N at 1.90 to 2.05 Å and 2 B at 2.24 to 2.29 Å, where B had 3 N at 1.44 Å, and lies 1.4 Å off the site. At a charge of 0, with three unpaired electrons and 68% of the atoms' spin on one Ni, it has 4 N at 1.80 to 2.09 Å, where B had 3 N at 1.44 Å, and lies 1.1 Å off the site. At a charge of +1, it has 3 N at 1.75 Å, where B had 3 N at 1.44 Å, and lies 1.0 Å off the site.", "The defect's own relaxation in HSE06 gained 0.06 eV at +2, 0.02 eV at +1, 0.01 eV at 0, 0.04 eV at −1, 0.05 eV at −2 and 0.02 eV at −3.", "At a charge of 0 the defect can capture an electron from the conduction-band bottom, which frees 3.06 eV. The atoms then move, by 2.3 amu^½ Å in mass-weighted distance, and give 0.41 eV to phonons, so the emission peaks at 2.66 eV. Of that relaxation, 0.13 eV is the correction for the cell's size, mostly for the ions' polarisation beyond it. The motion and its forces are only those within the cell. By the forces that set off that motion, the phonons' mean energy is 127 meV, and so the Huang–Rhys factor is 3.2. That makes the band 0.54 eV wide at half its height in the cold, and 0.54 eV at 300 K. The two states' parabolas cross 4.3 eV up, which is the classical barrier to capture without light. Any error in HSE06's gap passes into these energies. Stiff modes rule the phonons' mean energy, and far softer ones the atoms' motion, so that Huang–Rhys factor can't be trusted. This isn't the light of a transition within Ni's own d or f shells, which wasn't calculated. In our one test, HSE06 put the emission of C in GaN 0.6 eV too low.", "At a charge of −1 and −2 at least one starting structure didn't settle, or rearranged the whole cell, and is left out. Where Ni has a partly filled d or f shell, its levels are less sure, since its starting structures and spins come from semilocal functionals, and a hybrid too can misplace such a shell. That near the conduction-band bottom, and at so high a charge, (−1/−2) may not lie in the gap at all, given the error of the correction for the cell's size.", "In r²SCAN another spin lay about as low at a charge of +1 and 0. The hybrid may not have been run with that spin, so such a charge may be more stable than it seems here.", "HSE06 often makes so wide a gap too narrow, by a few tenths of an eV or, in the widest, by over 2 eV, so levels may lie further from one edge or both than is given, and one just inside the true gap may be missed.", "The functionals r²SCAN+rVV10 and HSE06 agree that this defect can turn positive (a donor level) or negative (an acceptor level), and that it is stable at a charge of +1, 0, −1 and −2. A level counts here however deep it is, and needn't dope the crystal. The defect has no settled list of charges in DD-RSH-CAM. Of the levels that can be compared, (0/−1) differs most: r²SCAN+rVV10, HSE06 and DD-RSH-CAM put it 49%, 44% and 41% of the way up their gaps, and differ by 8% of the gap. Levels that aren't settled in DD-RSH-CAM are left out of this comparison, and the functionals may differ more on those. These results aren't independent: each hybrid starts from r²SCAN+rVV10's structures and spins and tries no other charge, and r²SCAN+rVV10 takes HSE06's band edges.", "Across a series of dopants on B's site in this crystal, r²SCAN+rVV10, HSE06 and DD-RSH-CAM mostly agree on the trend of the levels that all three give as values. Among 12 dopants, 66 pairs of those levels have the same charges and lie at least 5% of the gap apart in some functional, and all three put 54 of these pairs in the same order. That leaves out any level that one of them doesn't settle, on which they may agree less. On whether a dopant can turn positive, negative, both or neither anywhere in the gap, they agree for 9 of the 9 whose stable charges all three give."]}, "run_times": {"this_property": ["Our DFT code, r²SCAN single point, 2 runs (4 atoms): 3 s (324 k-points) and 7 s (1,350 k-points) on 4 vCPUs.", "Our DFT code, r²SCAN single point with band energies, 4 runs (4 atoms): from 2 s (720 k-points, bands at 4 k-points) to 4 s (324 k-points, bands at 140 k-points) on 4 vCPUs, summing to 12 s.", "Our DFT code, HSE06 single point with band energies (4 atoms, 192 k-points, bands at 6 k-points): 12 s on 16 vCPUs (AMD EPYC).", "Our DFT code, r²SCAN DFPT Γ-point phonons, permittivity and Born charges with their ground state (4 atoms, 324 k-points, further k-points of its own for the field's response): 8 s on 4 vCPUs (Intel Xeon 6975P-C).", "pydefect, finite-size charge corrections, 46 runs: 2 to 5 s each on 4 vCPUs, summing to 1.9 min.", "Its runs, timed or not, include those on the perfect crystal, and the semilocal search for the defect's structures."]}}